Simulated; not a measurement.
{"pair": "Cu–Sn", "atomic_numbers": [29, 50], "series": ["Short-range repulsion between Cu and another atom", "Short-range repulsion between Sn and another atom"], "about": "The energy of two neutral atoms as they're pushed together, over that of the separate atoms in the same method. It sets how an ion scatters and slows in plasma etching, sputtering and implantation. Each value is that of the lowest electronic state found with the nuclei at rest. A real collision can be too fast to stay in that state, and can eject electrons, and in a solid the neighbours change the last few eV.", "method": "All-electron calculations in PySCF, spin-unrestricted, with scalar relativity (spin-free X2C), Gaussian nuclei, density fitting and no spin–orbit coupling. The basis is Dyall's uncontracted all-electron triple-zeta one, to which we added even-tempered diffuse functions, and d and f functions in its gaps. It has no counterpoise correction. Of the functionals, r²SCAN is the main one, and only ωB97M-V has a term for dispersion.", "search": "At each distance r²SCAN searched the spins and the numbers of filled σ, π, δ and φ orbitals, in the like double-zeta basis, with real orbitals and the symmetry C2v. It moved one electron at a time, tried the neighbouring distances' configurations and orbitals, and tried opposite spins on the two atoms. The other methods ranked up to twelve of its configurations within 2 eV of its lowest, in that basis. Its own lowest few and each of theirs were then run in the triple-zeta basis, where each method gives its lowest. They all start from r²SCAN's orbitals, so they can miss a state that it puts higher or lacks, as where Hartree–Fock would part the two spins further, or slide into another of the same symmetry. No solution's stability was tested, so one may be a saddle point, and too high. For each free atom, up to eight within 2 eV were run in every method. A d-block atom was also run from every high-spin filling of its s and d orbitals, and of their hybrids. Under about 100 eV, Hartree–Fock then made a like search of its own for the pair, and gives the lower of its two results. MP2 and CCSD(T) weren't run on that search's states.", "correlated_methods": "CCSD(T) is unrestricted MP2 in the triple-zeta basis, plus the difference between CCSD(T) and MP2 in the double-zeta one, without its highest empty orbitals. For the pair it's the lowest over the configurations that are lowest in r²SCAN, ωB97M-V or MP2. A run with an amplitude over 0.6 has broken down, and isn't counted, for the pair or for an atom. CCSD(T) also needs the same Hartree–Fock determinant in both bases. So under 100 eV it isn't given where a jump in the difference between their MP2 correlation energies suggests otherwise, as at about 0.2% of points. MP2 and CCSD(T) correlate the outer 25 of the 79 electrons, and are given only at distances where a gap still lies between those and the rest. In MP2 tests of four heavy pairs that freeze shallow shells, that raised the repulsion by up to 4% at 20 to 110 eV, and by up to 16% at a few eV.", "formulas": "ZBL, Kr–C and Molière aren't calculations of this pair. They're the general screened Coulomb formulas that simulators of sputtering and implantation use, with the last two on Firsov's screening length, as in SDTrimSP's manual (Mutzke et al., report IPP 2019-02).", "numerical_checks": "A sample of 89 pairs was searched again, about twice as widely. Atoms with open d shells are the hardest to search, and there is one such atom in 39 of those pairs, and two in 14. Of the sample's 1845 distances, the second search was over 0.05 eV lower at 5 (at worst by 0.08 eV, for Mg–La at 2.2 Å, or 4% of its energy of 2.11 eV), and the first at 4 (at worst by 0.12 eV, for Br–Zr at 2 Å, or 7.1% of its energy of -1.67 eV). At 24 test geometries of 12 pairs, a much finer grid, exact integrals on the same density, and dropping fewer nearly dependent functions each moved r²SCAN's repulsion by at most 0.004 eV, and at most 0.7%.", "lab_check": "This sort of pair hasn't been checked against measurements, which we have only for pairs of noble gases. Pairs of noble gases missed our check against 26 curves of 14 pairs, which were fitted to the scattering of fast beams between 1954 and 1974, and mostly come from one review (Leonas, Sov. Phys. Usp. 15, 266 (1973)). At the middles of those curves, from 0.4 to 78 eV, r²SCAN's closest approach is off by a mean 5.4% (the mark was 5%, the signed mean is +3.7% and the worst 13%), CCSD(T)'s by 5.4% and the ZBL formula's by 9.7%. In its changes between pairs, of a mean 0.61 Å, r²SCAN is off by 21% (the mark was a third), with the right sign in 219 of the 222 over 0.1 Å.", "free_atoms_in_r²SCAN": {"Cu": {"spin": 1, "highest_filled_level_eV": -4.91}, "Sn": {"spin": 2, "highest_filled_level_eV": -4.41}}, "energies_eV": [{"distance_Å": 0.3, "r²SCAN": 8988.4, "LDA": 8966.6, "PBE0": 8983.3, "ωB97M-V": 8988.3, "Hartree–Fock": 8996.6, "ZBL": 9162.0, "Kr–C": 8824.4, "Molière": 9293.1}, {"distance_Å": 0.35, "r²SCAN": 6033.0, "LDA": 6014.4, "PBE0": 6028.8, "ωB97M-V": 6033.3, "Hartree–Fock": 6040.4, "ZBL": 6157.5, "Kr–C": 5933.9, "Molière": 6527.2}, {"distance_Å": 0.4, "r²SCAN": 4218.1, "LDA": 4202.6, "PBE0": 4214.7, "ωB97M-V": 4218.7, "Hartree–Fock": 4224.1, "ZBL": 4281.9, "Kr–C": 4118.6, "Molière": 4729.8}, {"distance_Å": 0.45, "r²SCAN": 3031.7, "LDA": 3019.3, "PBE0": 3029.6, "ωB97M-V": 3032.7, "Hartree–Fock": 3038.7, "ZBL": 3060.2, "Kr–C": 2932.5, "Molière": 3504.5}, {"distance_Å": 0.5, "r²SCAN": 2161.5, "LDA": 2151.9, "PBE0": 2159.8, "ωB97M-V": 2162.5, "Hartree–Fock": 2165.5, "ZBL": 2236.4, "Kr–C": 2132.7, "Molière": 2639.6}, {"distance_Å": 0.6, "r²SCAN": 1151.2, "LDA": 1144.9, "PBE0": 1150.5, "ωB97M-V": 1152.4, "Hartree–Fock": 1154.2, "ZBL": 1258.4, "Kr–C": 1187.0, "Molière": 1550.3}, {"distance_Å": 0.7, "r²SCAN": 667.0, "LDA": 662.3, "PBE0": 666.8, "ωB97M-V": 668.2, "Hartree–Fock": 670.3, "ZBL": 746.2, "Kr–C": 696.4, "Molière": 940.0}, {"distance_Å": 0.8, "r²SCAN": 408.9, "LDA": 405.2, "PBE0": 409.1, "ωB97M-V": 410.2, "Hartree–Fock": 412.4, "MP2": 411.1, "CCSD(T)": 410.9, "ZBL": 460.0, "Kr–C": 424.7, "Molière": 582.6}, {"distance_Å": 0.9, "r²SCAN": 257.2, "LDA": 254.2, "PBE0": 257.8, "ωB97M-V": 258.6, "Hartree–Fock": 261.4, "MP2": 259.3, "CCSD(T)": 259.3, "ZBL": 292.3, "Kr–C": 266.6, "Molière": 367.0}, {"distance_Å": 1.0, "r²SCAN": 161.6, "LDA": 158.9, "PBE0": 162.2, "ωB97M-V": 162.9, "Hartree–Fock": 166.3, "MP2": 162.5, "CCSD(T)": 163.0, "ZBL": 190.5, "Kr–C": 171.1, "Molière": 234.1}, {"distance_Å": 1.1, "r²SCAN": 99.8, "LDA": 97.93, "PBE0": 100.4, "ωB97M-V": 101.1, "Hartree–Fock": 103.0, "MP2": 100.0, "CCSD(T)": 100.6, "ZBL": 126.9, "Kr–C": 111.6, "Molière": 150.9}, {"distance_Å": 1.2, "r²SCAN": 61.68, "LDA": 60.24, "PBE0": 62.34, "ωB97M-V": 62.86, "Hartree–Fock": 64.35, "MP2": 61.74, "CCSD(T)": 62.19, "ZBL": 86.11, "Kr–C": 73.7, "Molière": 98.04}, {"distance_Å": 1.3, "r²SCAN": 38.28, "LDA": 37.11, "PBE0": 38.93, "ωB97M-V": 39.36, "Hartree–Fock": 40.69, "MP2": 38.28, "CCSD(T)": 38.69, "ZBL": 59.48, "Kr–C": 49.17, "Molière": 64.15}, {"distance_Å": 1.4, "r²SCAN": 23.7, "LDA": 22.71, "PBE0": 24.31, "ωB97M-V": 24.67, "Hartree–Fock": 25.98, "MP2": 23.69, "CCSD(T)": 24.08, "ZBL": 41.74, "Kr–C": 33.06, "Molière": 42.23}, {"distance_Å": 1.5, "r²SCAN": 14.46, "LDA": 13.43, "PBE0": 15.04, "ωB97M-V": 15.33, "Hartree–Fock": 16.67, "MP2": 14.45, "CCSD(T)": 14.83, "ZBL": 29.73, "Kr–C": 22.37, "Molière": 27.94}, {"distance_Å": 1.6, "r²SCAN": 8.468, "LDA": 7.319, "PBE0": 9.074, "ωB97M-V": 9.205, "Hartree–Fock": 10.68, "MP2": 8.537, "CCSD(T)": 8.851, "ZBL": 21.45, "Kr–C": 15.22, "Molière": 18.57}, {"distance_Å": 1.8, "r²SCAN": 1.781, "LDA": 0.81, "PBE0": 2.338, "ωB97M-V": 2.395, "Hartree–Fock": 4.201, "MP2": 1.943, "CCSD(T)": 2.175, "ZBL": 11.57, "Kr–C": 7.138, "Molière": 8.293}, {"distance_Å": 2.0, "r²SCAN": -1.004, "LDA": -1.836, "PBE0": -0.512, "ωB97M-V": -0.5, "Hartree–Fock": 1.386, "MP2": -0.762, "CCSD(T)": -0.618, "ZBL": 6.495, "Kr–C": 3.392, "Molière": 3.75}, {"distance_Å": 2.2, "r²SCAN": -2.048, "LDA": -2.771, "PBE0": -1.625, "ωB97M-V": -1.636, "Hartree–Fock": 0.19, "MP2": -1.73, "CCSD(T)": -1.682, "ZBL": 3.76, "Kr–C": 1.629, "Molière": 1.713}], "closest_approach": {"about": "The turning point of a head-on collision with that energy in the centre-of-mass frame, by interpolating each method's energies.", "values": [{"energy_eV": 1, "distance_Å": {"r²SCAN": 1.841, "LDA": 1.79, "PBE0": 1.873, "ωB97M-V": 1.875, "Hartree–Fock": 2.043, "MP2": 1.851, "CCSD(T)": 1.864, "ZBL": 2.721, "Kr–C": 2.334, "Molière": 2.339}, "formulas'_errors_in_%_of_r²SCAN's_distance": {"ZBL": 47.8, "Kr–C": 26.8, "Molière": 27.1}, "of_the_methods_but_Hartree–Fock": {"spread_in_%_of_r²SCAN's_distance": 4.6, "against_ZBL": "all stop the atoms closer together"}}, {"energy_eV": 3, "distance_Å": {"r²SCAN": 1.748, "LDA": 1.711, "PBE0": 1.77, "ωB97M-V": 1.773, "Hartree–Fock": 1.867, "MP2": 1.753, "CCSD(T)": 1.763, "ZBL": 2.285, "Kr–C": 2.033, "Molière": 2.057}, "formulas'_errors_in_%_of_r²SCAN's_distance": {"ZBL": 30.8, "Kr–C": 16.3, "Molière": 17.7}, "of_the_methods_but_Hartree–Fock": {"spread_in_%_of_r²SCAN's_distance": 3.6, "against_ZBL": "all stop the atoms closer together"}}, {"energy_eV": 10, "distance_Å": {"r²SCAN": 1.57, "LDA": 1.551, "PBE0": 1.582, "ωB97M-V": 1.585, "Hartree–Fock": 1.614, "MP2": 1.571, "CCSD(T)": 1.577, "ZBL": 1.849, "Kr–C": 1.71, "Molière": 1.753}, "formulas'_errors_in_%_of_r²SCAN's_distance": {"ZBL": 17.8, "Kr–C": 8.9, "Molière": 11.6}, "of_the_methods_but_Hartree–Fock": {"spread_in_%_of_r²SCAN's_distance": 2.2, "against_ZBL": "all stop the atoms closer together"}}, {"energy_eV": 30, "distance_Å": {"r²SCAN": 1.351, "LDA": 1.344, "PBE0": 1.355, "ωB97M-V": 1.358, "Hartree–Fock": 1.368, "MP2": 1.351, "CCSD(T)": 1.354, "ZBL": 1.497, "Kr–C": 1.425, "Molière": 1.483}, "formulas'_errors_in_%_of_r²SCAN's_distance": {"ZBL": 10.8, "Kr–C": 5.5, "Molière": 9.7}, "of_the_methods_but_Hartree–Fock": {"spread_in_%_of_r²SCAN's_distance": 1.1, "against_ZBL": "all stop the atoms closer together"}}, {"energy_eV": 100, "distance_Å": {"r²SCAN": 1.1, "LDA": 1.096, "PBE0": 1.101, "ωB97M-V": 1.102, "Hartree–Fock": 1.106, "MP2": 1.1, "CCSD(T)": 1.101, "ZBL": 1.161, "Kr–C": 1.126, "Molière": 1.195}, "formulas'_errors_in_%_of_r²SCAN's_distance": {"ZBL": 5.6, "Kr–C": 2.4, "Molière": 8.7}, "of_the_methods_but_Hartree–Fock": {"spread_in_%_of_r²SCAN's_distance": 0.6, "against_ZBL": "all stop the atoms closer together"}}, {"energy_eV": 300, "distance_Å": {"r²SCAN": 0.867, "LDA": 0.864, "PBE0": 0.867, "ωB97M-V": 0.868, "Hartree–Fock": 0.87, "MP2": 0.869, "CCSD(T)": 0.868, "ZBL": 0.894, "Kr–C": 0.874, "Molière": 0.945}, "formulas'_errors_in_%_of_r²SCAN's_distance": {"ZBL": 3.2, "Kr–C": 0.9, "Molière": 9.0}, "of_the_methods_but_Hartree–Fock": {"spread_in_%_of_r²SCAN's_distance": 0.5, "against_ZBL": "all stop the atoms closer together"}}, {"energy_eV": 1000, "distance_Å": {"r²SCAN": 0.625, "LDA": 0.624, "PBE0": 0.625, "ωB97M-V": 0.625, "Hartree–Fock": 0.625, "ZBL": 0.643, "Kr–C": 0.631, "Molière": 0.687}, "formulas'_errors_in_%_of_r²SCAN's_distance": {"ZBL": 2.9, "Kr–C": 1.1, "Molière": 10.1}, "of_the_methods_but_Hartree–Fock": {"spread_in_%_of_r²SCAN's_distance": 0.2, "against_ZBL": "all stop the atoms closer together"}}, {"energy_eV": 3000, "distance_Å": {"r²SCAN": 0.4516, "LDA": 0.451, "PBE0": 0.4515, "ωB97M-V": 0.4516, "Hartree–Fock": 0.4519, "ZBL": 0.4531, "Kr–C": 0.4465, "Molière": 0.4771}, "formulas'_errors_in_%_of_r²SCAN's_distance": {"ZBL": 0.3, "Kr–C": -1.1, "Molière": 5.7}, "of_the_methods_but_Hartree–Fock": {"spread_in_%_of_r²SCAN's_distance": 0.1, "against_ZBL": "all stop the atoms closer together"}}]}, "momentum_transfer_cross_section": {"about": "The classical scattering integral of 1 − cos θ over the impact area, at that energy in the centre-of-mass frame, by our own quadrature. A calculated curve counts only where it's positive, so the pair's attraction is left out. The nuclear stopping is the energy that the moving atom loses to one at rest, integrated over the impact area, and so is that area times half its loss in a head-on collision. It's for the elements' mean masses, and leaves out electronic stopping.", "values": [{"energy_eV": 100, "area_Å²": {"r²SCAN": 4.34, "LDA": 4.31, "PBE0": 4.35, "ωB97M-V": 4.36, "Hartree–Fock": 4.38, "MP2": 4.34, "CCSD(T)": 4.35, "ZBL": 4.93, "Kr–C": 4.61, "Molière": 5.12}, "formulas'_errors_in_%_of_r²SCAN's_area": {"ZBL": 13.7, "Kr–C": 6.2, "Molière": 17.9}, "nuclear_stopping": {"Cu on Sn": {"energy_in_the_laboratory_eV": 154, "eV_Å²": {"r²SCAN": 303.0, "ZBL": 344.0}}, "Sn on Cu": {"energy_in_the_laboratory_eV": 287, "eV_Å²": {"r²SCAN": 565.0, "ZBL": 643.0}}}}, {"energy_eV": 300, "area_Å²": {"r²SCAN": 2.81, "LDA": 2.79, "PBE0": 2.81, "ωB97M-V": 2.81, "Hartree–Fock": 2.83, "MP2": 2.81, "CCSD(T)": 2.82, "ZBL": 3.0, "Kr–C": 2.86, "Molière": 3.3}, "formulas'_errors_in_%_of_r²SCAN's_area": {"ZBL": 6.8, "Kr–C": 1.9, "Molière": 17.4}, "nuclear_stopping": {"Cu on Sn": {"energy_in_the_laboratory_eV": 461, "eV_Å²": {"r²SCAN": 587.0, "ZBL": 627.0}}, "Sn on Cu": {"energy_in_the_laboratory_eV": 860, "eV_Å²": {"r²SCAN": 1100.0, "ZBL": 1170.0}}}}, {"energy_eV": 1000, "area_Å²": {"r²SCAN": 1.52, "LDA": 1.52, "PBE0": 1.52, "ωB97M-V": 1.52, "Hartree–Fock": 1.53, "ZBL": 1.61, "Kr–C": 1.55, "Molière": 1.84}, "formulas'_errors_in_%_of_r²SCAN's_area": {"ZBL": 5.7, "Kr–C": 1.8, "Molière": 20.6}, "nuclear_stopping": {"Cu on Sn": {"energy_in_the_laboratory_eV": 1535, "eV_Å²": {"r²SCAN": 1060.0, "ZBL": 1120.0}}, "Sn on Cu": {"energy_in_the_laboratory_eV": 2868, "eV_Å²": {"r²SCAN": 1980.0, "ZBL": 2100.0}}}}, {"energy_eV": 3000, "area_Å²": {"r²SCAN": 0.81, "LDA": 0.808, "PBE0": 0.81, "ωB97M-V": 0.811, "Hartree–Fock": 0.811, "ZBL": 0.835, "Kr–C": 0.809, "Molière": 0.947}, "formulas'_errors_in_%_of_r²SCAN's_area": {"ZBL": 3.0, "Kr–C": -0.2, "Molière": 16.8}, "nuclear_stopping": {"Cu on Sn": {"energy_in_the_laboratory_eV": 4606, "eV_Å²": {"r²SCAN": 1700.0, "ZBL": 1750.0}}, "Sn on Cu": {"energy_in_the_laboratory_eV": 8604, "eV_Å²": {"r²SCAN": 3170.0, "ZBL": 3260.0}}}}]}, "electronic_states": {"about": "In r²SCAN. The screening is the energy as a share of the bare nuclei's repulsion. The spin is the excess of electrons with one spin over those with the other, or 2S. Where S² is well over S(S + 1), the determinant mixes several spin states, and its spin needn't be the true ground state's. Other methods' spins are given where their lowest configuration's differs. A dipole is positive if the second atom's end is. The next configuration's energy is over the lowest's, and is given only where one that was run lies within 1 eV. It has to differ in its numbers of σ, π, δ or φ electrons, or of doubly filled orbitals.", "values": [{"distance_Å": 0.3, "screening": 0.129, "electrons": "30 σ, 33 π, 12 δ, 4 φ", "spin": 1, "S²": 0.76, "highest_filled_level_eV": -2.09, "dipole_D": -1.35, "next_configuration_eV": 0.46, "starts_tried": 15}, {"distance_Å": 0.35, "screening": 0.101, "electrons": "30 σ, 36 π, 12 δ, 1 φ", "spin": 1, "S²": 0.75, "highest_filled_level_eV": -3.5, "dipole_D": 0.85, "starts_tried": 11}, {"distance_Å": 0.4, "screening": 0.0808, "electrons": "31 σ, 36 π, 12 δ", "spin": 1, "S²": 0.75, "highest_filled_level_eV": -4.21, "dipole_D": -0.06, "starts_tried": 9}, {"distance_Å": 0.45, "screening": 0.0653, "electrons": "31 σ, 36 π, 12 δ", "spin": 1, "S²": 0.76, "highest_filled_level_eV": -7.16, "dipole_D": -0.14, "starts_tried": 7}, {"distance_Å": 0.5, "screening": 0.0518, "electrons": "32 σ, 35 π, 12 δ", "spin": 1, "S²": 0.76, "highest_filled_level_eV": -5.76, "dipole_D": -1.07, "starts_tried": 6}, {"distance_Å": 0.6, "screening": 0.0331, "electrons": "32 σ, 35 π, 12 δ", "spin": 1, "S²": 0.76, "highest_filled_level_eV": -5.16, "dipole_D": -1.64, "starts_tried": 6}, {"distance_Å": 0.7, "screening": 0.0224, "electrons": "32 σ, 35 π, 12 δ", "spin": 1, "S²": 0.76, "highest_filled_level_eV": -5.76, "dipole_D": -1.29, "starts_tried": 6}, {"distance_Å": 0.8, "screening": 0.0157, "electrons": "32 σ, 35 π, 12 δ", "spin": 1, "S²": 0.76, "highest_filled_level_eV": -6.52, "dipole_D": -0.26, "next_configuration_eV": 0.05, "starts_tried": 7}, {"distance_Å": 0.9, "screening": 0.0111, "electrons": "32 σ, 35 π, 12 δ", "spin": 1, "S²": 0.76, "highest_filled_level_eV": -6.13, "dipole_D": -0.09, "next_configuration_eV": 0.45, "starts_tried": 10}, {"distance_Å": 1.0, "screening": 0.00774, "electrons": "32 σ, 35 π, 12 δ", "spin": 1, "S²": 0.76, "highest_filled_level_eV": -4.99, "dipole_D": -1.16, "spin_in_other_methods": {"Hartree–Fock": 3}, "next_configuration_eV": 0.35, "starts_tried": 13}, {"distance_Å": 1.1, "screening": 0.00526, "electrons": "33 σ, 34 π, 12 δ", "spin": 3, "S²": 3.76, "highest_filled_level_eV": -5.06, "dipole_D": 0.37, "next_configuration_eV": 0.65, "starts_tried": 13}, {"distance_Å": 1.2, "screening": 0.00354, "electrons": "33 σ, 34 π, 12 δ", "spin": 3, "S²": 3.76, "highest_filled_level_eV": -5.32, "dipole_D": 0.44, "starts_tried": 11}, {"distance_Å": 1.3, "screening": 0.00238, "electrons": "33 σ, 34 π, 12 δ", "spin": 3, "S²": 3.76, "highest_filled_level_eV": -5.35, "dipole_D": 0.31, "starts_tried": 11}, {"distance_Å": 1.4, "screening": 0.00159, "electrons": "33 σ, 34 π, 12 δ", "spin": 3, "S²": 3.76, "highest_filled_level_eV": -5.08, "dipole_D": 0.05, "next_configuration_eV": 0.63, "starts_tried": 12}, {"distance_Å": 1.5, "screening": 0.00104, "electrons": "33 σ, 34 π, 12 δ", "spin": 3, "S²": 3.76, "highest_filled_level_eV": -4.89, "dipole_D": -0.25, "spin_in_other_methods": {"LDA": 1}, "next_configuration_eV": 0.24, "starts_tried": 13}, {"distance_Å": 1.6, "screening": 0.000649, "electrons": "34 σ, 33 π, 12 δ", "spin": 1, "S²": 0.76, "highest_filled_level_eV": -4.63, "dipole_D": -0.33, "spin_in_other_methods": {"Hartree–Fock": 3, "MP2": 3}, "next_configuration_eV": 0.06, "starts_tried": 15}, {"distance_Å": 1.8, "screening": 0.000154, "electrons": "34 σ, 33 π, 12 δ", "spin": 1, "S²": 0.76, "highest_filled_level_eV": -4.41, "dipole_D": -0.65, "spin_in_other_methods": {"Hartree–Fock": 3}, "next_configuration_eV": 0.47, "starts_tried": 14}, {"distance_Å": 2.0, "screening": -9.61e-05, "electrons": "34 σ, 33 π, 12 δ", "spin": 1, "S²": 0.76, "highest_filled_level_eV": -4.28, "dipole_D": -0.77, "spin_in_other_methods": {"Hartree–Fock": 3}, "next_configuration_eV": 0.71, "starts_tried": 14}, {"distance_Å": 2.2, "screening": -0.000216, "electrons": "34 σ, 33 π, 12 δ", "spin": 1, "S²": 0.76, "highest_filled_level_eV": -4.22, "dipole_D": -0.72, "spin_in_other_methods": {"Hartree–Fock": 3}, "next_configuration_eV": 0.85, "starts_tried": 14}]}, "convergence_with_the_basis": [{"distance_Å": 0.45, "r²SCAN_eV": {"double_zeta": 3075.0, "triple_zeta": 3031.7, "quadruple_zeta": 3022.0}, "triple_over_quadruple_in_%": 0.3}, {"distance_Å": 0.9, "r²SCAN_eV": {"double_zeta": 261.4, "triple_zeta": 257.2, "quadruple_zeta": 256.7}, "triple_over_quadruple_in_%": 0.2}, {"distance_Å": 1.4, "r²SCAN_eV": {"double_zeta": 24.01, "triple_zeta": 23.7, "quadruple_zeta": 23.63}, "triple_over_quadruple_in_%": 0.3}, {"distance_Å": 1.8, "r²SCAN_eV": {"double_zeta": 1.887, "triple_zeta": 1.781, "quadruple_zeta": 1.751}, "triple_over_quadruple_in_%": 1.7}], "against_VASP": {"about": "How close VASP's PAW files can come. These are other runs than those above: r²SCAN without spin and with Fermi smearing of 0.3 eV, for the pair and its atoms, so that both codes treat spin and occupations alike. The values are free energies. VASP had its PBE-made files, a cubic box of 11 Å and the stated cutoff. Its error is against PySCF with all electrons, and includes those of its frozen cores, its overlapping spheres, its cutoff and its box, and that of PySCF's basis. The box's reached 3.5% in tests with Cs, at 3 eV. VASP's error is given as a percentage only where the all-electron repulsion is over 3 eV. A null is a run that didn't converge or finish, as VASP's may not where its spheres overlap far.", "values": [{"distance_Å": 1.0, "all_electrons_eV": 161.4, "VASP_eV": {"Cu and Sn at 400 eV": 29.77, "Cu_pv and Sn_d at 400 eV": 54.08, "Cu_sv_GW and Sn_sv_GW at 900 eV": 164.2}, "error_in_%": {"Cu and Sn at 400 eV": -81.6, "Cu_pv and Sn_d at 400 eV": -66.5, "Cu_sv_GW and Sn_sv_GW at 900 eV": 1.7}}, {"distance_Å": 1.1, "all_electrons_eV": 100.1, "VASP_eV": {"Cu and Sn at 400 eV": 15.93, "Cu_pv and Sn_d at 400 eV": 35.94, "Cu_sv_GW and Sn_sv_GW at 900 eV": 98.5}, "error_in_%": {"Cu and Sn at 400 eV": -84.1, "Cu_pv and Sn_d at 400 eV": -64.1, "Cu_sv_GW and Sn_sv_GW at 900 eV": -1.6}}, {"distance_Å": 1.2, "all_electrons_eV": 62.19, "VASP_eV": {"Cu and Sn at 400 eV": 9.418, "Cu_pv and Sn_d at 400 eV": 28.57, "Cu_sv_GW and Sn_sv_GW at 900 eV": 61.23}, "error_in_%": {"Cu and Sn at 400 eV": -84.9, "Cu_pv and Sn_d at 400 eV": -54.1, "Cu_sv_GW and Sn_sv_GW at 900 eV": -1.5}}, {"distance_Å": 1.3, "all_electrons_eV": 38.75, "VASP_eV": {"Cu and Sn at 400 eV": 6.858, "Cu_pv and Sn_d at 400 eV": 23.84, "Cu_sv_GW and Sn_sv_GW at 900 eV": 38.39}, "error_in_%": {"Cu and Sn at 400 eV": -82.3, "Cu_pv and Sn_d at 400 eV": -38.5, "Cu_sv_GW and Sn_sv_GW at 900 eV": -0.9}}, {"distance_Å": 1.4, "all_electrons_eV": 23.96, "VASP_eV": {"Cu and Sn at 400 eV": 5.86, "Cu_pv and Sn_d at 400 eV": 18.81, "Cu_sv_GW and Sn_sv_GW at 900 eV": 23.85}, "error_in_%": {"Cu and Sn at 400 eV": -75.5, "Cu_pv and Sn_d at 400 eV": -21.5, "Cu_sv_GW and Sn_sv_GW at 900 eV": -0.5}}, {"distance_Å": 1.5, "all_electrons_eV": 14.45, "VASP_eV": {"Cu and Sn at 400 eV": 5.029, "Cu_pv and Sn_d at 400 eV": 13.44, "Cu_sv_GW and Sn_sv_GW at 900 eV": 14.43}, "error_in_%": {"Cu and Sn at 400 eV": -65.2, "Cu_pv and Sn_d at 400 eV": -7.0, "Cu_sv_GW and Sn_sv_GW at 900 eV": -0.2}}, {"distance_Å": 1.6, "all_electrons_eV": 8.274, "VASP_eV": {"Cu and Sn at 400 eV": 3.842, "Cu_pv and Sn_d at 400 eV": 8.468, "Cu_sv_GW and Sn_sv_GW at 900 eV": 8.265}, "error_in_%": {"Cu and Sn at 400 eV": -53.6, "Cu_pv and Sn_d at 400 eV": 2.3, "Cu_sv_GW and Sn_sv_GW at 900 eV": -0.1}}, {"distance_Å": 1.8, "all_electrons_eV": 1.615, "VASP_eV": {"Cu and Sn at 400 eV": 0.947, "Cu_pv and Sn_d at 400 eV": 1.764, "Cu_sv_GW and Sn_sv_GW at 900 eV": 1.592}}, {"distance_Å": 2.0, "all_electrons_eV": -1.156, "VASP_eV": {"Cu and Sn at 400 eV": -1.228, "Cu_pv and Sn_d at 400 eV": -1.136, "Cu_sv_GW and Sn_sv_GW at 900 eV": -1.18}}, {"distance_Å": 2.2, "all_electrons_eV": -2.185, "VASP_eV": {"Cu and Sn at 400 eV": -2.209, "Cu_pv and Sn_d at 400 eV": -2.187, "Cu_sv_GW and Sn_sv_GW at 900 eV": -2.203}}]}, "run_times": ["a free atom's levels in PySCF, in r²SCAN and then Hartree–Fock, to choose its frozen core, 2 runs (1 atoms): 3 to 9 s each on 16 vCPUs (AMD EPYC).", "all-electron runs of a free atom in PySCF: a search of its configurations in r²SCAN, and then LDA, PBE0, ωB97M-V, Hartree–Fock, MP2 and CCSD(T), 2 runs (1 atoms): 24 to 31 s each on 16 vCPUs (AMD EPYC).", "all-electron runs of the pair at each distance in PySCF: a search of its configurations in r²SCAN, and then LDA, PBE0, ωB97M-V, Hartree–Fock, MP2 and CCSD(T) (2 atoms): 1,798 s on 32 vCPUs (Intel Xeon).", "a search of the pair's configurations, in all-electron Hartree–Fock in PySCF (2 atoms): 2,192 s on 16 vCPUs (Intel Xeon).", "all-electron runs of a free atom in PySCF, from each high-spin filling of its s and d orbitals: r²SCAN, LDA, PBE0, ωB97M-V, Hartree–Fock, MP2 and CCSD(T) (1 atoms): 27 s on 16 vCPUs (AMD EPYC).", "all-electron r²SCAN single points without spin in PySCF, of the pair and its atoms (2 atoms): 154 s on 16 vCPUs (AMD EPYC)."]}